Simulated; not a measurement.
{"material": "amorphous In₄₄Ga₃₀Zr₂₆ oxide", "nominal_atomic_percent": {"Ga": 11.41, "In": 16.73, "O": 61.98, "Zr": 9.89}, "how_its_cells_were_made": "The learned potential PET-MAD-S 1.6 cooled 6 melts of about 100 atoms (starting temperature 3600 to 4000 K) at 79 to 250 K/ps, with its pressure corrected to DFT's, to 45% of their starting temperature, and then to 300 K in a few ps. VASP, in r²SCAN+rVV10 without spin, then relaxed each glass's atoms and volume at 0 K. Springs kept the hot anions from pairing. So fast a quench leaves more disorder than a real glass has, and the composition may really crystallise or unmix.", "cells": 6, "density": {"method": "The volume that VASP's r²SCAN+rVV10 gave after the learned potential's quench.", "known_error": "It was 4% from the measured density (root mean square) in 45 oxide glasses and dense films.", "g_per_cm3": 5.96}, "thermal_conductivity": {"method": "Calculated by the harmonic theory of Allen and Feldman, in r²SCAN+rVV10 without spin, by our plane-wave PAW DFT code. That relaxed each cell's atoms again at its volume, to 0.003 eV/Å, and found its force constants by perturbation theory, at 500 eV and Γ. They were interpolated to 4×4×4 wavevectors, with the long-ranged forces of the Born charges. A mode's diffusivity sums its couplings to the others by the heat flux, and we gave that sum's delta function a Gaussian's standard deviation of 1 to 1.1 meV, which is four spacings of the lower half of the modes. The modes have Bose–Einstein statistics, and the structure is frozen at every temperature. Anharmonicity, the long free paths of sound waves, any electrons' heat and a film's interfaces are left out.", "known_error": "It usually reads low, and it failed its check on films. For about 55 bulk oxide glasses at room temperature, it gave a median 0.8 of the measured value, and 0.65 to 1.1 for eight in ten. About a quarter of those were measured as diffusivities, which we multiplied by our own heat capacities. For 19 oxide and nitride films the median was 0.8 too, but that range was 0.5 to 1.6, and it predicted the changes between one laboratory's films no better than assuming none. In–Zn and In–Ga–Zn oxides read 0.45 to 0.75, and no oxide of Hf or Zr could be checked. Other temperatures are nearly unchecked, and the cold values can be much lower still, as Si₃N₄'s was at 100 K.", "numerical_tests": "In tests on three to fourteen oxide cells each, other k-points, a higher cutoff or HSE06 moved the value at 300 K by under 2%. Twice the atoms moved Al₂O₃'s by 2%, and SiO₂'s by −1 ± 8%. VASP's force constants, with our own sum, agreed within 3% in two cells.", "cautions": ["Some of these results are doubtful; see the notes after them."], "at_300_k_w_per_m_k": 0.866, "its_standard_error_over_the_cells": 0.008, "by_cell_at_300_k_w_per_m_k": {"1": 0.855, "2": 0.877, "3": 0.892, "4": 0.842, "5": 0.876, "6": 0.857}, "thermal_diffusivity_at_300_k_mm2_per_s": 0.348, "by_temperature_w_per_m_k": {"100 K": 0.467, "150 K": 0.627, "200 K": 0.737, "250 K": 0.813, "300 K": 0.866, "400 K": 0.931, "500 K": 0.966, "600 K": 0.987}, "notes_on_the_results": {"cautions": ["In cell 1, the Bragg reflections are near or over our limit for a glass, so there may be some crystalline order.", "In cell 6, some interpolated modes away from Γ are imaginary, and are left out."]}}, "minimum_thermal_conductivity": {"method": "Cahill and Pohl's formula, for comparison, with the speeds of sound from Voigt's averages of VASP's r²SCAN+rVV10 elastic constants. For those a learned potential proposed how the ions follow a strain.", "known_error": "For about 75 oxides and nitrides, the value at 300 K was a median 1.0 times the measured one, and 0.7 to 1.6 for eight in ten. Such cells' Young's moduli average about a fifth under the measured ones, so the speeds are probably a tenth low.", "longitudinal_and_transverse_speeds_km_per_s": [5.39, 2.72], "at_300_k_w_per_m_k": 0.97, "at_high_temperature_w_per_m_k": 1.1}, "thermodynamics": {"method": "Our harmonic sums over the same r²SCAN+rVV10 modes of our DFT code, at constant volume.", "known_error": "They weren't checked against measurements. They leave out anharmonicity, expansion, the glass transition and the configurational entropy.", "heat_capacity_j_per_g_k": {"100 K": 0.179, "150 K": 0.266, "200 K": 0.333, "250 K": 0.382, "300 K": 0.417, "400 K": 0.462, "500 K": 0.487, "600 K": 0.502}, "vibrational_entropy_at_300_k_j_per_k_and_mole_of_atoms": 20.7, "zero_point_energy_mev_per_atom": 65.1}, "vibrations": {"method": "Our sums over the same harmonic r²SCAN+rVV10 modes and Allen–Feldman diffusivities of our DFT code, with the cells pooled. A participation ratio is 1 where all atoms share a mode's energy equally.", "known_error": "They weren't checked against measurements. In four cells of various glasses, VASP's wavenumbers agreed within about 5 cm⁻¹ (root mean square). So small a cell describes the lowest band poorly, and overstates a localised mode's participation ratio.", "columns": ["per cent of the modes", "their mean diffusivity in mm²/s", "per cent of the conductivity at 300 K", "their mean participation ratio at Γ", "per cent of the infrared intensity at Γ, by the Born charges of every cell"], "by_wavenumber_per_cm": {"0 to 50": [1.5, 1.022, 5.7, 0.2, 0.2], "50 to 100": [7.9, 0.518, 15.0, 0.27, 1.0], "100 to 150": [10.8, 0.451, 17.6, 0.33, 2.1], "150 to 200": [9.8, 0.407, 13.9, 0.39, 4.2], "200 to 250": [9.3, 0.358, 11.3, 0.41, 6.4], "250 to 300": [8.4, 0.294, 7.9, 0.4, 8.2], "300 to 350": [7.2, 0.243, 5.3, 0.37, 10.0], "350 to 400": [6.2, 0.242, 4.3, 0.31, 12.2], "400 to 450": [6.2, 0.254, 4.2, 0.28, 13.5], "450 to 500": [6.4, 0.252, 4.0, 0.27, 13.5], "500 to 550": [6.0, 0.257, 3.5, 0.27, 9.5], "550 to 600": [5.4, 0.248, 2.8, 0.25, 6.5], "600 to 650": [4.7, 0.245, 2.1, 0.24, 4.6], "650 to 700": [4.3, 0.201, 1.4, 0.18, 3.7], "700 to 750": [3.5, 0.139, 0.7, 0.13, 2.3], "750 to 800": [2.0, 0.076, 0.2, 0.07, 1.4], "800 to 850": [0.4, 0.045, 0.0, 0.02, 0.5], "850 to 900": [0.1, 0.044, 0.0, 0.02, 0.1], "900 to 950": [0.1, 0.038, 0.0, 0.01, 0.2]}}, "dielectric_response": {"method": "Perturbation theory in r²SCAN+rVV10 by our DFT code, on a shifted 2×2×2 mesh, with the ions' part from the harmonic modes at Γ. One soft mode can dominate that part in a cell, so these are medians over every cell.", "known_error": "These weren't themselves checked against measurements. In 356 oxide cells both constants were a median 2% above those of a method in VASP, whose static constant erred by about 25% against measured oxides. That one was 1.6 to 1.8 times too high for five of nine films with much La or Zr, and only 0.4 to 0.6 of the four highest measured constants, those of Nb₂O₅, SrTa₂O₆, LaLuO₃ and a bismuth borate.", "electronic_dielectric_constant": 4.16, "static_dielectric_constant": 16.9, "mean_born_charges_e": {"Ga": 3.02, "In": 3.34, "O": -2.24, "Zr": 4.91}}, "notes_on_the_results": {"remarks": ["1 of the 6 melts showed Bragg peaks at first, and ended amorphous only when cooled again, faster."]}, "run_times": ["r²SCAN+rVV10 relaxation, perturbation theory with a field and Allen–Feldman sums in our DFT code, 6 runs (97 to 100 atoms): 573 to 816 s each on 16 vCPUs (AMD EPYC)."]}